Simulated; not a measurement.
{"formula": "CrRuO4", "space_group": "Cmmm", "property": "plasma frequency and Fermi velocity", "method": {"name": "r²SCAN+U (U = 1 eV on Cr)", "program": "The DFT code and BoltzTraP2 26.3.1", "known_error": "In our tests on 28 metals, its plasma frequencies missed the measured ones by 13% in the median and were mostly too high, most of all in the magnets Fe and FeSn, at 1.7 and 2.6 times the measured."}, "notes": ["BoltzTraP2 interpolated the bands from 3615 irreducible k-points. The sums over the Fermi surface are at 300 K, without spin–orbit coupling. The plasma frequency is Drude's, unscreened. All electrons are taken to have one mean free path λ, which isn't calculated. Correlations that make electrons heavier are left out.", "These figures depend on the U, and this method can leave a real Mott insulator metallic.", "These are the figures of the magnetic order that is given, and can change much with that order.", "The remaining notes are on the crystal's structure and ground state.", "r²SCAN+U can choose the wrong magnetic order, or give one to a crystal that really has none."], "caution": "The crystal's structure or ground state is in some doubt; see the notes after the results.", "structure": {"cell": {"a": 6.368, "b": 6.486, "c": 2.945}, "sites": [["Cr", "2a", 0, 0, 0], ["Ru", "2c", 0.5, 0, 0.5], ["O", "4h", 0.1955, 0, 0.5], ["O", "4i", 0, 0.2987, 0]], "relaxed_in": "r²SCAN+U (U = 1 eV on Cr)", "starting_structure": "a calculated one from the Open Quantum Materials Database"}, "values": {"plasma_frequency_eV": 2.58, "rms_fermi_velocity_1e5_m_per_s": 2.74, "resistivity_times_mean_free_path_1e-16_ohm_m2": 21.5, "lowest_plasma_frequency_eV": 2.33, "highest_plasma_frequency_eV": 2.79, "resistivity_times_mean_free_path_along_best_axis_1e-16_ohm_m2": 18.4, "resistivity_times_mean_free_path_along_worst_axis_1e-16_ohm_m2": 25.1, "spin_polarisation_of_current_percent": 67}, "ground_state": {"method": "r²SCAN+U", "program": "dft", "energy_above_hull_meV_per_atom": 7, "magnetic_order": "ferrimagnetic"}, "notes_on_the_results": {"notes": ["The plasma frequency is 2.79 eV along c, 2.61 along a and 2.33 along b, with a root mean square of 2.58.", "The resistivity times λ is 18.4 × 10⁻¹⁶ Ω m² along c, 21.9 along a and 25.1 along b, with a harmonic mean of 21.5.", "The mean plasma frequency is 2.36 eV for the majority spin and 1.04 eV for the minority spin, which add in squares. In these sums the two spins have 0.27 and 0.07 states per eV and atom, with root-mean-square velocities of 2.83 and 2.40 × 10⁵ m/s. With one relaxation time, the current's spin polarisation is 67%, in favour of the majority spin.", "The remaining notes are on the crystal's structure and ground state.", "The crystal comes out as a metal with its U, which suits insulators: a U favours moments, and an order of charges or orbitals that would open a gap can be missed.", "The ground state leaves out spin–orbit coupling, which is strong on Ru, and can change or remove the moments, and with them the order and any gap."]}, "run_times": {"this_property": ["r²SCAN+U single point with band energies, 9 runs (6 atoms, 1,440 k-points, spin-polarised): from 12 s (bands at 186 k-points) to 23 s (bands at 1,205 k-points) on 16 vCPUs (AMD EPYC), summing to 2.4 min.", "BoltzTraP2, band interpolation and Boltzmann transport, 3 runs (6 atoms, 5 bands): from 4 s (186 irreducible k-points) to 12 s (1,282 irreducible k-points) on 4 vCPUs (AMD EPYC), summing to 21 s.", "BoltzTraP2, band interpolation and Boltzmann transport (6 atoms, 5 bands, 3,615 irreducible k-points): 54 s on 32 vCPUs (AMD EPYC).", "Together these used 68 vCPU-minutes."]}}